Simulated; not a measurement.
{"formula": "Nb3BAs", "space_group": "Cmcm", "property": "electric field gradients and quadrupole couplings", "method": {"name": "r²SCAN", "program": "dft", "known_error": "In our tests on 74 crystals, 83 quadrupole couplings of various elements lay typically 10% from the measured ones, and within 25% four times in five, though small ones can be far off."}, "notes": ["The gradients are for atoms at rest. Vzz is the tensor's principal value of largest size. A coupling is the size of eQVzz/h, for the isotope's tabulated quadrupole moment Q (Stone, IAEA, INDC(NDS)-0833, 2021). A site's number counts its element's sites in the structure's order."], "caution": "Some of these results are doubtful; see the notes after them.", "values": {"sites": {"Nb1": {"Vzz_1e21_V_per_m2": -15.7, "asymmetry": 0.48, "isotope": "93Nb", "quadrupole_coupling_size_MHz": 121, "highest_NQR_line_MHz": 19.9}, "Nb2": {"Vzz_1e21_V_per_m2": 5.27, "asymmetry": 0.31, "isotope": "93Nb", "quadrupole_coupling_size_MHz": 40.8, "highest_NQR_line_MHz": 6.74}, "B": {"Vzz_1e21_V_per_m2": -0.27, "asymmetry": 0.19, "isotope": "11B", "quadrupole_coupling_size_MHz": 0.261, "highest_NQR_line_MHz": 0.131}, "As": {"Vzz_1e21_V_per_m2": -5.13, "asymmetry": 0.05, "Vzz_axis": "along a", "isotope": "75As", "quadrupole_coupling_size_MHz": 38.6, "highest_NQR_line_MHz": 19.3}}}, "structure": {"cell": {"a": 3.416, "b": 10.529, "c": 8.461}, "sites": [["Nb", "4c", 0, 0.057, 0.25], ["Nb", "8f", 0, 0.3637, 0.0576], ["B", "4a", 0, 0, 0], ["As", "4c", 0, 0.7442, 0.25]], "relaxed_in": "r²SCAN", "starting_structure": "a calculated one from the Open Quantum Materials Database"}, "ground_state": {"method": "r²SCAN", "program": "dft", "energy_above_hull_meV_per_atom": 103, "magnetic_order": "none"}, "notes_on_the_results": {"notes": ["By Löwdin's projections, As's p orbital along the axis of Vzz holds 1.23 electrons, and the two across it 1.20 each on average. These counts move charge from anions to cations, so they compare only between sites with like neighbours, and to about 0.03 electron. In our tests an imbalance of under 0.2 electron followed the gradient poorly.", "At Nb1, Nb2 and B, a coarser mesh of k-points may change the gradient by up to a quarter, or by 0.04 × 10²¹ V/m² where it is small."]}, "run_times": {"this_property": ["r²SCAN single point with electric field gradients, 2 runs (10 atoms): 17 s (1,280 k-points) and 29 s (2,688 k-points) on 16 vCPUs (Intel Xeon).", "r²SCAN single point (10 atoms, 576 k-points): 16 s on 4 vCPUs (AMD EPYC).", "Together these used 13 vCPU-minutes."]}}